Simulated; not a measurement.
{"defect": "a regular O atom, as a place where a carrier may trap itself", "place": "0.4 Å into the amorphous InGa₃Zn₂O₈ from interface 2, amorphous InGa₃Zn₂O₈ over amorphous HfO₂", "stack": "amorphous HfO₂ on amorphous InGa₃Zn₂O₈", "series": ["regular sites of one stack as traps, in a stack of amorphous HfO₂ on amorphous InGa₃Zn₂O₈"], "model": "The clean cell has 260 atoms and is 11.0 × 11.0 Å in the plane. It repeats 14 Å of amorphous InGa₃Zn₂O₈ and 12 Å of amorphous HfO₂, with no vacuum. The periodic stack has 14 Å of amorphous InGa₃Zn₂O₈ and 12 Å of amorphous HfO₂, with two abrupt interfaces and no hydrogen. Both glasses were melted and quenched together, with walls to keep their cations from mixing, on the learned potential NEP89, and then annealed on the learned potential PET-MAD, while a restraint kept the layers from polarising along the normal. This one was chosen from 8 that r²SCAN relaxed, by their energies, gaps, built-in fields and odd coordinations. It was quenched as InGaZnO₄, and Ga then replaced half of the In, evenly in depth and on the sites with fewer neighbours. r²SCAN aged it by keeping whichever of 601 local disturbances lowered it, and relaxed its atoms and its period at a fixed area. The glass rearranged on that replacement, with atoms moving by up to 2.3 Å, so a site may have other neighbours than in the InGaZnO₄ stack. It is one model of many possible local structures.", "method": "Plane-wave PAW DFT in our DFT code, with waves that fade out about a cutoff of 510 eV and end at 561, the one k-point (¼, ¼, ¼) and 0.01 eV of Gaussian smearing. The meta-GGA r²SCAN and the screened hybrid HSE06 each relaxed all the atoms, at a fixed lattice. The learned potential PET-MAD, which knows no charge, relaxed 42 starts near this site and proposed 9 forms. Rough neutral single points, and then the relaxed states' orbitals, suggested which charges could be stable with the Fermi level between about -0.2 and 4.5 eV on HSE06's scale below. No charge past ±4 was tried, nor past ±2 in a cell that differs from the clean one only by an O atom or an added H. r²SCAN relaxed the likeliest forms, and some that were built by rule, with the charge +2, +1 or 0. In each charge that it held, it also relaxed any new form among the lowest two that another learned potential found from those forms and 32 or more distortions. That search had two rounds, whose starts and forms are counted together, repeats included. The second had more and other distortions, and handed up to twice as many forms to r²SCAN. HSE06 relaxed the lowest of them and further starts, with the charge +2, +1 or 0. Each charge's lowest state was then solved again, in every functional, with a free spin and a search for lower electronic states. A charge counts only if it stays at the defect. Its periodic images are removed by this study's own solution of Komsa and Pasquarello's model, with a Gaussian charge and a fitted dipole between layers of calculated permittivity, lined up at the far atoms. As a check, HSE06 relaxed each state again in a cell of twice the area, without that search. A layer's band edges are calculated apart, in the same functional on a k-mesh, and lined up by the potential at its inner atoms. They are the bulk material's, and lack a thin layer's confinement, though a monolayer's are those of the lone sheet. A crystal's have r²SCAN's shift from spin–orbit coupling, which nothing else has, and a glass's lie in the tails of its bands. No energy has vibrations or temperature.", "known_errors": "Against 10 measured levels of dangling bonds at Si and SiC under SiO₂, HSE06 was 0.58 eV off on average (28% of the gap). That failed our check, as it did no better between like cases than predicting no change. On Si its +1/0 levels were on average 0.31 eV too low (28%), and its 0/−1 levels 0.13 eV too high (12%). On SiC those of a C adatom over a second-layer C, which may not be the measured centre, were 2.01 eV too high (62%). Against 46 measured levels of main-group defects in bulk crystals, placed in the middle of such stacks' channels, HSE06 gave a value for 43, and was 0.13 eV off on average (7% of the gap). That missed our marks, but beat predicting no change between like cases. Against 24 measured levels of transition metals placed likewise, HSE06 was 0.18 eV off on average (13% of the gap). That passed our check. Against 9 measured levels in insulators, which are less surely assigned, HSE06 gave a value for 7, and was 0.54 eV off on average (8% of the insulator's calculated gap), mostly too low. That missed our marks, but beat predicting no change between like cases. Against 36 measured valence offsets at insulators, HSE06 was 0.73 eV off on average (36% of their size), mostly too low. That missed our marks, but beat predicting no change between like cases. HSE06's isotropic hyperfine couplings were a median of 22% from 9 measured ones. That missed our marks, but beat predicting no change between like cases. A 4×4 k-mesh moved r²SCAN's formation energies of seven defects by up to 0.03 eV (about 1%) in a stack on Si that is 12 Å wide, and a Si vacancy's by 0.18 eV (about 5%) in one of 11 Å. The search for forms had one round unless the method says two, and it can miss a lower one, above all in a glass. After one round, a harder search put some charge over 0.1 eV lower in r²SCAN in 18 of 70 random defects, by 0.55 eV on average (19% of those formation energies) and up to 1.3. After two, a third round did so in 8 of 50 others, by 0.47 eV on average (23% of those formation energies) and up to 1.0. A state with fewer than two unpaired electrons had our DFT code's light search for lower electronic states, and its standard one lowered none of 180 such states. In 139 defects, VASP's r²SCAN levels on the same structures differed by 0.02 eV on average (0.8% of the first layer's HSE06 gap).", "notes": ["The clean stack has this site as it stands, so the formation energies are only those of charging or reshaping it.", "A level within about 1 eV of an edge of amorphous InGa₃Zn₂O₈ may be that of a carrier which the glass traps by itself, beside the defect.", "In HSE06 the valence band of amorphous HfO₂ reaches into the gap of amorphous InGa₃Zn₂O₈, to 0.08 eV, so a level or a Fermi level under that lies in that band.", "In the cell of twice the area, the stack rearranged far from the defect in charge +2, so that gives no check."], "conventions": "Edges, levels and orbitals count from each functional's own valence edge of amorphous InGa₃Zn₂O₈, where that layer comes nearest to the defect. A formation energy has the Fermi level there. Atoms keep their numbers in the clean stack. The near atoms' places count from the defect's centre, with z across the layers. Each is at its periodic image nearest that, so a bond may cross the cell's edge. An IAO charge is an atom's charge in our DFT code's intrinsic atomic orbitals. A distortion includes any shift of whole layers against each other, which so small a cell can exaggerate.", "the_site_in_the_clean_stack_in_HSE06": {"atoms": [{"atom": "O61", "bonds_angstrom": ["Ga 1.911", "Hf 1.979", "In 2.288"], "bond_angles_degrees": [93.5, 109.3, 131.6], "iao_charge": -0.79}]}, "band_edges_eV": {"HSE06": {"amorphous InGa₃Zn₂O₈": {"valence": 0.0, "conduction": 2.86}, "amorphous HfO₂": {"valence": 0.08, "conduction": 5.63}}, "HISS": {"amorphous InGa₃Zn₂O₈": {"valence": 0.0, "conduction": 3.81}, "amorphous HfO₂": {"valence": 0.15, "conduction": 6.5}}, "TASK": {"amorphous InGa₃Zn₂O₈": {"valence": 0.0, "conduction": 2.71}, "amorphous HfO₂": {"valence": -0.08, "conduction": 5.24}}, "r²SCAN": {"amorphous InGa₃Zn₂O₈": {"valence": 0.0, "conduction": 1.71}, "amorphous HfO₂": {"valence": -0.06, "conduction": 4.38}}}, "lowest held charges as the Fermi level rises through the gap of amorphous InGa₃Zn₂O₈": {"HSE06": ["+2", "0"], "HISS": ["+2", "0"], "TASK": ["0"], "r²SCAN": ["0"]}, "charge_transition_levels": [{"charges": "+2/+1", "eV": {"HSE06": 1.05, "HISS": 1.63, "TASK": -0.24}, "against amorphous InGa₃Zn₂O₈": {"in the gap": ["HSE06", "HISS"], "under the valence edge": ["TASK"]}, "in_HSE06": {"both_charges_can_be_the_lowest": false, "note": "The two charges differ in their bonds, so the distortion and any relaxation energy include that rebonding, which may have a barrier.", "from the edges of amorphous InGa₃Zn₂O₈, eV": {"over_valence": 1.05, "under_conduction": 1.81}, "from the edges of amorphous HfO₂, eV": {"over_valence": 0.98, "under_conduction": 4.58}}}, {"charges": "+2/0", "eV": {"HSE06": 0.81, "HISS": 1.3, "TASK": -0.28}, "against amorphous InGa₃Zn₂O₈": {"in the gap": ["HSE06", "HISS"], "under the valence edge": ["TASK"]}, "in_HSE06": {"both_charges_can_be_the_lowest": true, "note": "The two charges differ in their bonds, so the distortion and any relaxation energy include that rebonding, which may have a barrier.", "from the edges of amorphous InGa₃Zn₂O₈, eV": {"over_valence": 0.81, "under_conduction": 2.06}, "from the edges of amorphous HfO₂, eV": {"over_valence": 0.73, "under_conduction": 4.83}}}, {"charges": "+1/0", "eV": {"HSE06": 0.56, "HISS": 0.97, "TASK": -0.32, "r²SCAN": -0.17}, "against amorphous InGa₃Zn₂O₈": {"in the gap": ["HSE06", "HISS"], "under the valence edge": ["TASK", "r²SCAN"]}, "in_HSE06": {"both_charges_can_be_the_lowest": false, "mass_weighted_distortion_angstrom_root_u": 4.9, "from the edges of amorphous InGa₃Zn₂O₈, eV": {"over_valence": 0.56, "under_conduction": 2.3}, "from the edges of amorphous HfO₂, eV": {"over_valence": 0.48, "under_conduction": 5.07}, "at the fixed atoms of charge +1": {"vertical_level_eV": 2.12, "relaxation_energy_eV": 1.57}, "eV in a cell of twice the area": 0.56}}], "U = E(q+1) + E(q−1) − 2E(q), in eV, by q": {"+1": {"HSE06": -0.5, "HISS": -0.66, "TASK": -0.08}}, "charge_states": [{"charge": "+2", "formation_energy_eV": {"HSE06": -1.61, "HISS": -2.59}, "in_HSE06": {"net_spin_moment_mu_B": 0, "atoms": [{"atom": "O61", "bonds_angstrom": {"O207": 1.46, "Hf150": 2.06}, "bond_angles_degrees": [107.2], "iao_charge": -0.44, "iao_charge_in_the_clean_stack": -0.79}, {"atom": "Ga27", "bonds_angstrom": {"O81": 1.861, "O181": 1.87, "O75": 1.887, "O240": 1.906}, "bond_angles_degrees": [83.8, 96.2, 101.4, 111.5, 128.9, 129.5], "iao_charge": 1.06, "iao_charge_in_the_clean_stack": 1.04}, {"atom": "In39", "bonds_angstrom": {"O102": 2.073, "O225": 2.102, "O125": 2.142, "O70": 2.163, "O181": 2.258}, "iao_charge": 1.18, "iao_charge_in_the_clean_stack": 1.18}], "new_bonds_angstrom": {"O61–O207": 1.46}, "broken_bonds_angstrom": {"Ga27–O61": 2.62, "In39–O61": 3.3}, "largest_move_of_a_host_atom_angstrom": {"within 5 Å": 0.93, "beyond": 0.22}, "included_correction_for_periodic_images_eV": 0.24, "near_atoms_angstrom": {"O61": [0.46, -0.58, -0.54], "Ga27": [0.88, -0.1, 2.0], "O225": [-0.8, 1.91, -0.83], "Hf150": [0.77, 0.9, -1.94], "O207": [1.01, -1.82, -1.1], "O181": [-0.11, 1.49, 1.87], "In39": [-2.02, 1.19, 0.72], "O75": [0.34, -1.86, 1.61], "O70": [-2.3, -0.48, 2.07], "O74": [1.75, 2.48, -0.95], "O81": [2.55, 0.7, 1.82], "Ga31": [1.11, -3.03, 0.4], "O100": [-0.14, -0.45, -3.24], "O125": [-3.39, 0.01, -0.44], "Ga7": [0.26, 3.46, -0.27], "In32": [-1.88, -2.57, 1.46], "O108": [2.64, 0.33, -2.4], "O240": [0.53, -0.61, 3.81], "O102": [-2.7, 2.43, 2.24]}}}, {"charge": "+1", "formation_energy_eV": {"HSE06": -0.56, "HISS": -0.97, "r²SCAN": 0.17}, "in_HSE06": {"net_spin_moment_mu_B": 1, "atoms": [{"atom": "O61", "bonds_angstrom": {"Ga27": 2.012, "Hf150": 2.023}, "bond_angles_degrees": [137.2], "iao_charge": -0.52, "iao_charge_in_the_clean_stack": -0.79}, {"atom": "O207", "bonds_angstrom": {"Ga31": 1.849, "Hf149": 2.283, "Hf151": 2.651}, "bond_angles_degrees": [107.6, 109.6, 135.0], "iao_charge": -0.73, "iao_charge_in_the_clean_stack": -0.82}, {"atom": "In39", "bonds_angstrom": {"O102": 2.074, "O225": 2.084, "O70": 2.136, "O125": 2.177, "O181": 2.287}, "iao_charge": 1.18, "iao_charge_in_the_clean_stack": 1.18}], "broken_bonds_angstrom": {"In39–O61": 2.68}, "largest_move_of_a_host_atom_angstrom": {"within 5 Å": 0.25, "beyond": 0.1}, "hirshfeld_spins": {"O61": 0.61, "O207": 0.3}, "hyperfine_couplings_MHz": [{"atom": "O61", "isotope": "O-17", "isotropic": -64.1, "principal_values": [-273.0, 39.3, 41.5]}, {"atom": "O207", "isotope": "O-17", "isotropic": -57.0, "principal_values": [-162.3, -4.5, -4.0]}, {"atom": "O225", "isotope": "O-17", "isotropic": -12.1, "principal_values": [-29.1, -3.6, -3.5]}, {"atom": "Hf150", "isotope": "Hf-177", "isotropic": -19.8, "principal_values": [-20.9, -19.5, -18.9]}], "localised_orbitals": [{"eV": 1.8, "spin": "down", "filling": 0.0, "share_on_the_near_atoms": 0.94, "largest_shares": {"O61": 0.54, "O207": 0.27}}], "included_correction_for_periodic_images_eV": 0.06, "near_atoms_angstrom": {"O61": [0.21, -0.1, -0.08], "Ga27": [0.8, -0.07, 1.84], "Hf150": [0.73, 0.81, -1.81], "O225": [-0.89, 2.0, -0.82], "In39": [-2.0, 1.17, 0.72], "O181": [-0.11, 1.6, 1.93], "O75": [0.38, -1.94, 1.58], "O207": [1.22, -1.86, -1.27], "O70": [-2.28, -0.48, 2.05], "O74": [1.71, 2.46, -0.94], "Ga31": [1.13, -2.97, 0.21], "O81": [2.53, 0.69, 1.82], "O100": [-0.2, -0.44, -3.17], "O125": [-3.42, 0.01, -0.45], "Ga7": [0.24, 3.46, -0.26], "In32": [-1.86, -2.57, 1.43], "O108": [2.61, 0.36, -2.39], "Hf151": [-1.01, -2.2, -2.66], "Hf149": [3.4, -1.45, -1.79], "O102": [-2.76, 2.41, 2.2]}}, "change of HSE06's formation energy in a cell of twice the area, eV": 0.0}, {"charge": "0", "formation_energy_eV": {"HSE06": 0.0, "HISS": 0.0, "r²SCAN": 0.0}, "in_HSE06": {"net_spin_moment_mu_B": 0, "atoms": [{"atom": "O61", "bonds_angstrom": {"Ga27": 1.91, "Hf150": 1.978, "In39": 2.288}, "bond_angles_degrees": [93.5, 109.3, 131.6], "iao_charge": -0.79, "iao_charge_in_the_clean_stack": -0.79}], "largest_move_of_a_host_atom_angstrom": {"within 5 Å": 0.0, "beyond": 0.01}, "included_correction_for_periodic_images_eV": 0.0, "near_atoms_angstrom": {"O61": [0.0, 0.0, 0.0], "Ga27": [0.77, -0.06, 1.75], "Hf150": [0.63, 0.82, -1.69], "In39": [-1.88, 1.09, 0.71], "O225": [-0.97, 2.15, -0.84], "O75": [0.4, -1.97, 1.56], "O181": [-0.05, 1.68, 2.0], "O207": [1.29, -2.03, -1.39], "O74": [1.68, 2.47, -0.9], "O70": [-2.29, -0.49, 2.07], "O100": [-0.21, -0.42, -3.12], "O81": [2.51, 0.68, 1.79], "Ga31": [1.15, -2.98, 0.16], "O125": [-3.42, 0.01, -0.46], "In32": [-1.86, -2.55, 1.43], "O108": [2.53, 0.36, -2.34], "Ga7": [0.22, 3.5, -0.24]}}, "change of HSE06's formation energy in a cell of twice the area, eV": 0.0}], "charges_tried_and_not_held": {"r²SCAN": {"+2": "a hole lay in the stack's own filled states, wholly or in part"}}, "agreement_of_the_functionals": {"formation_energies_of_one_sign": "1 of 2"}, "run_times": ["r²SCAN relaxation in our DFT code (260 atoms): 227 s on 16 vCPUs (AMD EPYC).", "search of the defect's forms with the learned potential PET-MAD, 2 runs (260 atoms): 134 to 195 s each on 16 vCPUs (AMD EPYC, Intel Xeon).", "r²SCAN single point with a search for lower states in our DFT code (260 atoms): 201 s on 32 vCPUs (AMD EPYC).", "r²SCAN rough single points on the proposed forms in our DFT code, 3 runs (260 atoms): 135 to 256 s each on 16 vCPUs (Intel Xeon 6975P-C, Intel Xeon Platinum 8259CL).", "r²SCAN relaxation in our DFT code, 7 runs (260 atoms): 14 to 51 s each on one H100.", "relaxations with a learned potential, and not DFT, 4 runs (260 atoms): 8 to 20 s each on one shared H100.", "r²SCAN single point with a search for lower states in our DFT code, 2 runs (260 atoms): 20 to 21 s each on one H100.", "HSE06 relaxation in our DFT code (260 atoms): 405 s on 32 vCPUs (AMD EPYC).", "HSE06 single point with a search for lower states in our DFT code (260 atoms): 1,134 s on 32 vCPUs (AMD EPYC).", "HSE06 relaxation in our DFT code, 6 runs (260 to 520 atoms): 21 to 155 s each on one H100.", "HSE06 single point with a search for lower states in our DFT code, 4 runs (260 atoms): 63 to 70 s each on one H100.", "HISS single point with a search for lower states in our DFT code, 3 runs (260 atoms): 83 to 120 s each on one H100.", "HISS single point with a search for lower states in our DFT code (260 atoms): 1,857 s on 32 vCPUs (Intel Xeon).", "TASK single point with a search for lower states in our DFT code, 3 runs (260 atoms): 19 to 28 s each on one H100.", "TASK single point with a search for lower states in our DFT code (260 atoms): 219 s on 32 vCPUs (AMD EPYC).", "HSE06 relaxation in our DFT code (520 atoms): 54 s on one H200."]}